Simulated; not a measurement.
{"formula": "MoS2", "space_group": "P6_3/mmc", "property": "point defect", "of": {"defect": "Co on Mo's site"}, "method": {"name": "r²SCAN+rVV10 supercell at one k-point, searched from several starting structures in PBEsol, corrected for its size, and set against HSE06's band edges, with the energies of the states that are stable or nearly so from a larger supercell of 114 atoms", "program": "VASP 6.6.1, with our DFT code for the band edges and the permittivity, and pydefect 0.10.1 for the correction", "known_error": "Twenty-nine levels of Ti to Cu, nearly all in tetrahedral semiconductors, were 0.2 eV from measured ones on average, but both in gaps of over 3.5 eV were 0.8 too high; formation energies were 0.5 eV off for Schottky and Frenkel pairs, nearly all in halides, and a like calculation of neutral oxygen vacancies was 0.8 eV off; those tests had no larger supercell. This method failed a later check on 3d metals on a host atom's site, though it would have passed without the cases in Ge. It missed 8 of 35 measured levels, and we allowed at most a fifth. With each missed one put at a band edge, it was off by 19% of the gap on average, and a guess of mid-gap by 23%. That leaves out 10 more, which it hadn't been run for. Of the 19 in hosts other than Ge it missed 1, and was off by 10%, against that guess's 24%."}, "notes": ["Charges from +1 to −3 were calculated, in a supercell of 54 atoms whose images lie 9.5 Å apart. There, at one mean-value k-point, away from Γ, VASP relaxed 37 defect structures with PBEsol, and then, with r²SCAN+rVV10, the best at each charge that the defect held. A relaxation stops, often at its first step in the second functional, once it is predicted to gain under 4 meV more in the first or 8 meV in the second, and that gain is counted. One that runs out of steps may have up to 50 meV left. The size correction (after Kumagai and Oba) uses a static permittivity of 5.8 to 14.8 by axis."], "caution": "Some of these results are doubtful; see the notes after them.", "values": {"host_band_gap_eV": 1.47, "stable_charges": [1, 0, -1, -2], "transition_levels": [{"charges": "+1/0", "above_valence_band_eV": 0.06, "below_conduction_band_eV": 1.42}, {"charges": "0/-1", "above_valence_band_eV": 0.67, "below_conduction_band_eV": 0.8}, {"charges": "-1/-2", "above_valence_band_eV": 1.0, "below_conduction_band_eV": 0.47}], "formation_energy_with_fermi_level_at_valence_band_top_eV": {"+1": 2.68, "0": 2.74, "-1": 3.41, "-2": 4.41, "-3": 6.25}, "formation_energy_with_fermi_level_in_mid_gap_eV": 2.67, "growth_for_these_energies": {"favours_the_defect": "most", "chemical_potentials_from_elements_at_0_K_eV": {"Co": -0.89, "Mo": -2.35}, "in_equilibrium_with": ["solid CoS₂ from the Materials Project"]}, "unpaired_electrons": {"+1": null, "0": 3, "-1": null, "-2": 5}, "capture_of_a_carrier": {"charge_before": 0, "captures": "electron", "zero_phonon_line_eV": 0.8, "relaxation_energy_eV": 0.11, "mean_phonon_energy_meV": 27, "huang_rhys_factor": 4.1, "classical_barrier_to_nonradiative_capture_eV": 1.06, "emission_peak_if_radiative_eV": 0.69, "emission_width_at_300_K_eV": 0.19}}, "structure": {"cell": {"a": 3.173, "c": 12.435}, "sites": [["Mo", "2c", "1/3", "2/3", 0.25], ["S", "4f", "1/3", "2/3", 0.6249]], "relaxed_in": "r²SCAN+rVV10", "starting_structure": "a measured one from the Crystallography Open Database"}, "ground_state": {"method": "r²SCAN+rVV10", "program": "our DFT code", "energy_above_hull_meV_per_atom": 0, "magnetic_order": "none"}, "notes_on_the_results": {"notes": ["Aligned by the mean electrostatic potential, HSE06's valence-band top lies 0.28 eV below r²SCAN+rVV10's, and its conduction-band bottom 0.18 eV above r²SCAN+rVV10's, whose gap is 1.02 eV with the supercell's settings. Unless it is said below, a deep level stays put while those edges move, so its depth changes by that edge's shift.", "With r²SCAN+rVV10, VASP also relaxed the states that are stable or nearly so in a larger supercell, of 114 atoms whose images lie 13.8 Å apart, and corrected them likewise. That changed their energies by +0.13 eV at +1, +0.12 eV at 0, +0.09 eV at −1 and −0.06 eV at −2. The results include those changes, while the structures, the relaxation that follows a capture and any other state's energy are the first cell's. Counting from the valence-band top, the first cell alone gave (+1/0) at 0.06 eV; (0/−1) at 0.70 eV; (−1/−2) at 1.15 eV. A still larger cell might move (−1/−2) by up to as much again, either way.", "At a charge of −1, with four unpaired electrons and 46% of the atoms' spin on one Co, it has 6 S at 2.24 to 2.48 Å, where Mo had 6 S at 2.40 Å. At a charge of −2, with five unpaired electrons and 53% of the atoms' spin on one Co, it has 6 S at 2.36 to 2.41 Å, where Mo had 6 S at 2.40 Å. At a charge of 0, with three unpaired electrons and 43% of the atoms' spin on one Co, it has 6 S at 2.23 to 2.61 Å, where Mo had 6 S at 2.40 Å. At a charge of +1, with two unpaired electrons and 84% of the atoms' spin on one Co and four Mo, it has 6 S at 2.26 to 2.29 Å, where Mo had 6 S at 2.40 Å.", "At a charge of 0 the defect can capture an electron from the conduction-band bottom, which frees 0.80 eV. The atoms then move, by 1.6 amu^½ Å in mass-weighted distance, and give 0.11 eV to phonons, so the emission peaks at 0.69 eV. By the forces that set off that motion, the phonons' mean energy is 27 meV, and so the Huang–Rhys factor is 4.1. That makes the band 0.13 eV wide at half its height in the cold, and 0.19 eV at 300 K. The two states' parabolas cross 1.1 eV up, which is the classical barrier to capture without light. Any error in HSE06's gap passes into these energies. Stiff modes rule the phonons' mean energy, so the Huang–Rhys factor is a lower bound. This isn't the light of a transition within Co's own d or f shells, which wasn't calculated. In our tests in GaN, this method's emission peaks were 0.15 to 0.9 eV too low.", "Where Co has a partly filled d or f shell, its levels are less sure, since r²SCAN misplaces such a shell. The spin isn't settled, since in the first supercell, with no unpaired electrons the charge of +1 lies only about 0.01 eV higher than with two; and with no unpaired electrons the charge of −1 lies only about 0.04 eV higher than with four.", "The level (+1/0) lies inside r²SCAN's own valence band, and would leave the gap if it moved with that edge to HSE06's. The level (+1/0) lies so near the valence-band top that the charge +1 may not be stable. Only the nearest neighbours are listed, so longer bonds may be left out.", "The functionals r²SCAN+rVV10 and DD-RSH-CAM agree that this defect can turn negative (an acceptor level), but not on whether it can also turn positive (a donor level): in r²SCAN+rVV10 it is stable at a charge of +1, 0, −1 and −2; in DD-RSH-CAM at 0, −1 and −2. A level counts here however deep it is, and needn't dope the crystal. The defect has no settled list of charges in HSE06. Of the levels that can be compared, (0/−1) differs most: r²SCAN+rVV10 and DD-RSH-CAM put it 46% and 24% of the way up their gaps, and differ by 22% of the gap. Levels that aren't settled in HSE06 are left out of this comparison, and the functionals may differ more on those. These results aren't independent: each hybrid starts from r²SCAN+rVV10's structures and spins and tries no other charge, and r²SCAN+rVV10 takes HSE06's band edges.", "Across a series of dopants on Mo's site in this crystal, r²SCAN+rVV10, HSE06 and DD-RSH-CAM agree on the trend of the levels that all three give as values. Among 20 dopants, 224 pairs of those levels have the same charges and lie at least 5% of the gap apart in some functional, and all three put 224 of these pairs in the same order. That leaves out any level that one of them doesn't settle, on which they may agree less. On whether a dopant can turn positive, negative, both or neither anywhere in the gap, they agree for 19 of the 20 whose stable charges all three give.", "The remaining notes are on the crystal's structure and ground state.", "At its size, the gap in r²SCAN+rVV10 is typically 20 to 40% too narrow, by our tests, and can be under half the real one."]}, "run_times": {"this_property": ["Our DFT code, r²SCAN single point, 2 runs (6 atoms): 4 s (98 k-points) and 9 s (432 k-points) on 4 vCPUs (Intel Xeon).", "Our DFT code, r²SCAN single point with band energies, 4 runs (6 atoms): from 7 s (98 k-points, bands at 8 k-points) to 11 s (98 k-points, bands at 79 k-points) on 4 vCPUs (Intel Xeon), summing to 34 s.", "Our DFT code, HSE06 single point with band energies (6 atoms, 243 k-points, bands at 4 k-points): 47 s on 16 vCPUs (Intel Xeon).", "Our DFT code, r²SCAN DFPT Γ-point phonons, permittivity and Born charges with their ground state (6 atoms, 243 k-points, further k-points of its own for the field's response): 12 s on 16 vCPUs (Intel Xeon).", "pydefect, finite-size charge corrections, 46 runs: 2 to 3 s each on 4 vCPUs (Intel Xeon), summing to 97 s.", "Its runs, timed or not, include those on the perfect crystal, and any on an element, but not those behind its hull of competing phases."]}}